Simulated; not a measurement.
{"material": "amorphous SiO₂/largely crystalline HfO₂ with an oxide layer of 75% Y and 25% Mo", "family": "dipole layers between amorphous silica and largely crystalline hafnia", "design": {"dopant": "Y", "codopant": "Mo", "share": 25}, "added_cations_1e14_per_cm2": {"Mo": 1.81, "Y": 5.44}, "method": "Learned potentials made this structure. NEP89 quenched the two films, and PET-MAD relaxed them, and then, with every mass set to 25 u, melted the middle of the stack at 5000 K, held it at 3200 K for 4.5 ps, cooled it to 1400 K in 9 ps and then to 100 K, and relaxed it. r²SCAN at 500 eV (PAW, Γ point, dipole correction) then relaxed it for up to 12 steps, towards 0.12 eV/Å. Atoms tagged 0 stayed where the potentials put them, and those tagged 2 moved as one body. The undoped stacks' and crystalline oxides' values were calculated beforehand in the DFT code, with the same PAW files. A threshold shift is the vacuum step of a blank, which is the same stack with a layer of HfO₂, less this stack's.", "check_against_measurements": "This method missed its check: for six elements, differences between mean shifts were 0.32 V off, where 0.25 was allowed and predicting no change gives 0.44. That supports a large change's direction, and not its size. The other quantities are unchecked. No measured shift was compared for Mo. Measured with Y alone, in other stacks: −0.14 V for 0.1 nm of its oxide, and −0.22 V for 0.7 nm (Zheng et al., IEEE Transactions on Electron Devices, 2022).", "limits": "There is no silicon channel, gate metal or fixed charge, and the layer was put at the interface by hand. The potentials have no explicit long-range electrostatics. PET-MAD's energies favour large dipoles more than r²SCAN's do, so it probably exaggerates differences between layers. The slab's free faces can set its gap. The melt's height is fixed by an assumed volume for each oxide, which the added thickness mostly repeats.", "note": "This is one small glass. Its step scatters from glass to glass by 0.6 to 1.2 V, depending on the layer, so only the mean of many is a prediction. A state's shares are as the DFT code divides it among the atoms, and another division would give other shares.", "zero_of_the_shifts": "The blank only adds HfO₂ to HfO₂, which should shift nothing, yet its vacuum step lies 0.26 ± 0.05 V from that of the stack with no layer, for an unknown cause. So the zero of these shifts is unsure by about that much, and those from the blank were mostly more negative than the measured ones.", "threshold_shift_of_all_cells_V": {"mean": -0.419, "standard_error": 0.08, "cells": 128, "mean_from_the_stack_with_no_layer": -0.154}, "r2SCAN": {"vacuum_step_hafnia_less_silica_eV": -0.215, "slab_gap_eV": 2.122, "highest_filled_state_shares": {"Si": 0.0, "O": 0.95, "Hf": 0.05, "Y": 0.0, "Mo": 0.0}, "lowest_empty_state_shares": {"Si": 0.0, "O": 0.39, "Hf": 0.01, "Y": 0.04, "Mo": 0.56}, "threshold_shift_V": -1.401, "largest_force_left_eV_per_angstrom": 0.094, "dopants": {"Mo": {"effective_coordination_number": 4.05, "oxygen_bond_angstrom": 1.78, "share_of_its_oxygens_on_Si": 0.0, "share_of_its_oxygens_on_Hf": 0.38}, "Y": {"effective_coordination_number": 5.31, "oxygen_bond_angstrom": 2.261, "share_of_its_oxygens_on_Si": 0.3, "share_of_its_oxygens_on_Hf": 0.56}}, "Si_O_Si_bridges": 44, "oxygens_on_one_Si": 8, "O_O_bonds": 0}, "structure_from_the_learned_potentials": {"cell_angstrom": [10.5, 10.5, 30.0], "elements": "Si O Si O O O O O O Si O O O O Si Si O Si O Si O O O O Si O Si Si O O Si O O Si Si Si O O O Si O Si O O O Si Si Si Si O O O O O O O O O O O Si Si O O Si O O Si O O O O Hf O O O O O O O O O O O Hf Hf Hf O Hf O O O O O Hf Hf O O Hf O Hf O O O Hf O O O O Hf Hf O O Hf O O O O Hf Hf O O Hf Hf O O Hf O O Hf O O O Hf Hf O O O Hf O Hf O Hf O Y O O O O Y O Mo O Y O Y O O Mo O O O Y O Y O O", "tags": "11101010110010101110000110000110000010011010110111100110111000100001110011112122211211121222111221212222121122212221211121121112211112211221222211111111111111111111111", "positions_angstrom": [[7.509, 0.301, 13.136], [10.496, 1.002, 10.587], [1.11, 7.36, 13.851], [9.895, 1.526, 6.409], [7.036, 1.731, 12.468], [2.95, 8.216, 5.687], [1.174, 10.055, 16.982], [3.954, 6.67, 9.112], [9.442, 2.66, 12.289], [10.194, 1.189, 12.186], [7.539, 0.433, 5.641], [5.524, 9.154, 5.612], [1.255, 7.574, 12.203], [8.316, 4.594, 8.053], [5.899, 10.04, 10.883], [4.426, 3.384, 8.935], [5.84, 9.232, 19.345], [7.244, 4.434, 9.273], [2.276, 2.163, 10.589], [0.412, 2.685, 6.952], [1.203, 8.597, 7.598], [1.874, 0.763, 8.576], [1.94, 2.366, 6.536], [7.216, 5.705, 10.294], [6.967, 5.899, 11.913], [10.326, 4.081, 6.387], [7.068, 9.426, 6.082], [8.041, 10.284, 8.682], [0.317, 2.795, 8.581], [5.218, 8.638, 10.408], [2.566, 0.986, 13.705], [9.375, 7.399, 7.632], [2.1, 6.208, 7.181], [9.219, 7.242, 6.015], [4.06, 9.236, 6.342], [2.875, 1.327, 7.386], [1.057, 1.05, 13.04], [3.12, 4.274, 8.606], [8.546, 5.795, 5.69], [7.883, 2.988, 11.865], [6.351, 9.777, 12.45], [1.636, 7.568, 6.408], [5.45, 6.32, 12.232], [5.764, 4.244, 8.582], [7.672, 3.185, 10.269], [3.77, 1.913, 11.206], [8.265, 1.59, 6.518], [4.028, 8.249, 9.351], [1.381, 7.578, 10.613], [4.605, 3.119, 10.533], [7.321, 10.277, 10.131], [0.289, 7.352, 5.482], [3.415, 0.221, 6.343], [8.016, 6.784, 12.722], [2.662, 8.556, 10.216], [9.588, 9.929, 8.346], [5.227, 8.102, 15.259], [4.669, 0.594, 10.781], [9.074, 0.096, 12.668], [7.849, 1.303, 8.096], [10.303, 8.498, 8.396], [2.657, 5.803, 8.656], [1.598, 6.133, 9.86], [7.112, 9.356, 7.714], [8.732, 4.411, 6.509], [4.313, 8.902, 7.893], [8.168, 8.371, 5.481], [1.062, 1.722, 9.598], [3.227, 9.991, 13.768], [0.027, 8.168, 9.955], [4.19, 2.051, 8.032], [7.878, 3.098, 6.016], [7.623, 10.026, 19.083], [4.138, 3.355, 20.744], [2.477, 6.127, 18.742], [0.585, 8.471, 20.375], [0.73, 4.305, 24.518], [4.539, 4.828, 17.153], [4.232, 4.305, 24.518], [0.731, 9.554, 24.519], [9.483, 1.896, 22.509], [4.194, 0.794, 20.801], [8.309, 7.579, 15.546], [7.732, 9.553, 24.518], [0.786, 9.971, 19.062], [1.43, 1.706, 16.915], [4.093, 4.803, 19.225], [4.233, 9.554, 24.518], [2.344, 7.257, 20.39], [5.982, 9.871, 22.699], [5.98, 1.898, 22.509], [9.483, 9.87, 22.698], [9.454, 9.36, 18.218], [6.55, 6.643, 17.74], [2.472, 2.207, 20.393], [2.481, 8.403, 24.089], [4.228, 7.114, 24.456], [6.417, 5.758, 15.153], [9.483, 3.154, 24.091], [0.762, 3.309, 20.608], [4.232, 5.739, 22.988], [7.734, 4.304, 24.519], [7.734, 7.112, 24.459], [4.233, 1.864, 24.466], [9.39, 7.309, 20.432], [2.482, 4.623, 22.7], [2.714, 8.909, 19.223], [2.709, 7.312, 14.293], [9.483, 4.618, 22.696], [5.982, 3.153, 24.092], [9.483, 8.403, 24.09], [8.175, 4.337, 16.747], [0.732, 7.112, 24.463], [4.234, 0.492, 22.993], [2.476, 7.149, 22.505], [4.033, 6.079, 20.79], [0.733, 1.863, 24.464], [2.38, 0.978, 18.728], [7.773, 5.164, 18.772], [9.097, 2.632, 17.198], [2.484, 1.901, 22.511], [4.223, 10.153, 16.923], [9.708, 2.1, 20.429], [2.482, 3.155, 24.093], [8.241, 8.875, 20.511], [0.728, 6.015, 20.852], [4.228, 10.218, 18.948], [5.983, 4.621, 22.701], [5.983, 7.147, 22.507], [5.806, 2.261, 20.357], [7.924, 5.83, 20.722], [0.747, 0.689, 20.844], [7.719, 1.163, 20.517], [7.733, 0.489, 22.991], [0.732, 5.74, 22.989], [7.852, 1.086, 17.469], [5.74, 2.795, 15.42], [7.732, 1.862, 24.461], [0.734, 0.491, 22.992], [9.483, 6.274, 18.659], [7.734, 5.738, 22.989], [9.485, 7.146, 22.507], [5.982, 8.404, 24.089], [2.483, 9.875, 22.702], [5.995, 0.836, 16.356], [10.141, 1.395, 15.906], [0.502, 3.479, 17.098], [3.876, 4.649, 14.433], [6.116, 4.045, 19.339], [8.661, 5.62, 14.411], [2.501, 1.51, 15.244], [6.671, 7.643, 16.274], [3.567, 1.907, 12.799], [4.472, 7.935, 13.129], [0.194, 6.095, 14.164], [2.715, 9.077, 15.74], [10.293, 1.37, 18.619], [7.442, 0.135, 14.717], [5.149, 4.477, 15.523], [8.959, 3.523, 19.151], [2.628, 3.504, 18.778], [5.503, 1.375, 18.608], [9.543, 9.768, 16.012], [0.599, 8.666, 14.72], [0.729, 4.789, 18.888], [6.964, 9.228, 17.036], [7.421, 4.366, 12.618]]}, "structure_after_r2SCAN": {"cell_angstrom": [10.5, 10.5, 30.0], "elements": "Si O Si O O O O O O Si O O O O Si Si O Si O Si O O O O Si O Si Si O O Si O O Si Si Si O O O Si O Si O O O Si Si Si Si O O O O O O O O O O O Si Si O O Si O O Si O O O O Hf O O O O O O O O O O O Hf Hf Hf O Hf O O O O O Hf Hf O O Hf O Hf O O O Hf O O O O Hf Hf O O Hf O O O O Hf Hf O O Hf Hf O O Hf O O Hf O O O Hf Hf O O O Hf O Hf O Hf O Y O O O O Y O Mo O Y O Y O O Mo O O O Y O Y O O", "tags": "11101010110010101110000110000110000010011010110111100110111000100001110011112122211211121222111221212222121122212221211121121112211112211221222211111111111111111111111", "positions_angstrom": [[7.473, 0.314, 13.046], [10.467, 1.014, 10.544], [1.074, 7.278, 13.827], [9.895, 1.526, 6.409], [7.002, 1.754, 12.41], [2.95, 8.216, 5.687], [1.03, 10.168, 16.72], [3.954, 6.67, 9.112], [9.409, 2.673, 12.26], [10.153, 1.204, 12.138], [7.539, 0.433, 5.641], [5.524, 9.154, 5.612], [1.345, 7.5, 12.182], [8.316, 4.594, 8.053], [5.876, 10.039, 10.839], [4.426, 3.384, 8.935], [5.696, 9.336, 19.145], [7.242, 4.444, 9.262], [2.272, 2.179, 10.565], [0.412, 2.685, 6.952], [1.203, 8.597, 7.598], [1.874, 0.763, 8.576], [1.94, 2.366, 6.536], [7.226, 5.737, 10.236], [6.986, 5.955, 11.852], [10.326, 4.081, 6.387], [7.068, 9.426, 6.082], [8.041, 10.284, 8.682], [0.317, 2.795, 8.581], [5.215, 8.635, 10.369], [2.527, 0.958, 13.621], [9.375, 7.399, 7.632], [2.1, 6.208, 7.181], [9.219, 7.242, 6.015], [4.06, 9.236, 6.342], [2.875, 1.327, 7.386], [1.026, 1.043, 12.956], [3.12, 4.274, 8.606], [8.546, 5.795, 5.69], [7.854, 3.016, 11.834], [6.312, 9.803, 12.397], [1.636, 7.568, 6.408], [5.482, 6.415, 12.148], [5.764, 4.244, 8.582], [7.665, 3.192, 10.237], [3.766, 1.896, 11.162], [8.265, 1.59, 6.518], [4.022, 8.246, 9.341], [1.376, 7.56, 10.594], [4.606, 3.116, 10.527], [7.309, 10.283, 10.115], [0.289, 7.352, 5.482], [3.415, 0.221, 6.343], [8.097, 6.785, 12.62], [2.654, 8.548, 10.199], [9.588, 9.929, 8.346], [5.16, 8.185, 15.025], [4.642, 0.58, 10.684], [9.037, 0.094, 12.583], [7.849, 1.303, 8.096], [10.303, 8.498, 8.396], [2.657, 5.803, 8.656], [1.581, 6.123, 9.835], [7.112, 9.356, 7.714], [8.732, 4.411, 6.509], [4.313, 8.902, 7.893], [8.168, 8.371, 5.481], [1.057, 1.726, 9.59], [3.106, 9.938, 13.687], [0.022, 8.168, 9.957], [4.19, 2.051, 8.032], [7.878, 3.098, 6.016], [7.479, 10.114, 18.848], [4.006, 3.49, 20.379], [2.357, 6.239, 18.371], [0.496, 8.599, 20.115], [0.61, 4.45, 24.176], [4.377, 4.881, 16.765], [4.111, 4.45, 24.176], [0.611, 9.699, 24.177], [9.363, 2.041, 22.167], [4.065, 0.936, 20.49], [8.232, 7.627, 15.384], [7.611, 9.698, 24.176], [0.67, 10.077, 18.79], [1.298, 1.832, 16.688], [3.967, 4.911, 18.852], [4.112, 9.699, 24.176], [2.225, 7.345, 20.049], [5.862, 10.016, 22.357], [5.86, 2.043, 22.167], [9.362, 10.016, 22.356], [9.345, 9.439, 18.004], [6.36, 6.692, 17.501], [2.343, 2.348, 20.068], [2.36, 8.548, 23.747], [4.108, 7.259, 24.114], [6.322, 5.853, 14.906], [9.362, 3.299, 23.749], [0.636, 3.443, 20.25], [4.112, 5.884, 22.646], [7.614, 4.45, 24.177], [7.614, 7.257, 24.117], [4.113, 2.009, 24.124], [9.298, 7.449, 20.089], [2.361, 4.768, 22.358], [2.583, 8.981, 18.834], [2.648, 7.249, 14.336], [9.362, 4.763, 22.354], [5.862, 3.299, 23.75], [9.362, 8.548, 23.748], [8.076, 4.434, 16.409], [0.612, 7.257, 24.121], [4.113, 0.637, 22.651], [2.356, 7.294, 22.163], [3.908, 6.186, 20.422], [0.612, 2.008, 24.122], [2.273, 1.07, 18.443], [7.652, 5.28, 18.484], [8.957, 2.697, 16.874], [2.363, 2.046, 22.169], [4.15, 10.185, 16.684], [9.587, 2.236, 20.101], [2.362, 3.301, 23.751], [8.111, 8.977, 20.264], [0.61, 6.132, 20.488], [4.106, 10.315, 18.693], [5.863, 4.766, 22.359], [5.862, 7.292, 22.165], [5.678, 2.39, 20.035], [7.821, 5.959, 20.382], [0.62, 0.827, 20.516], [7.594, 1.286, 20.214], [7.613, 0.634, 22.649], [0.611, 5.886, 22.647], [7.731, 1.161, 17.241], [5.731, 2.857, 15.156], [7.612, 2.007, 24.119], [0.613, 0.636, 22.65], [9.354, 6.399, 18.304], [7.614, 5.883, 22.647], [9.365, 7.292, 22.165], [5.862, 8.549, 23.747], [2.363, 10.02, 22.36], [5.873, 0.904, 16.123], [10.018, 1.471, 15.606], [0.338, 3.59, 16.759], [3.897, 4.659, 13.995], [5.996, 4.147, 19.0], [8.638, 5.618, 14.374], [2.487, 1.581, 15.111], [6.574, 7.714, 16.054], [3.586, 1.841, 12.745], [4.276, 7.898, 13.004], [0.194, 5.99, 14.106], [2.605, 9.038, 15.706], [10.193, 1.495, 18.29], [7.424, 0.144, 14.619], [5.092, 4.526, 15.182], [8.826, 3.633, 18.821], [2.493, 3.597, 18.4], [5.356, 1.477, 18.301], [9.446, 9.813, 15.79], [0.503, 8.594, 14.611], [0.596, 4.912, 18.516], [6.839, 9.276, 16.859], [7.364, 4.394, 12.552]]}, "run_times": ["melt and quench of 2 cells with the learned potential PET-MAD, 64 runs (167 atoms): 3,238 to 5,527 s each on 4 vCPUs (AMD EPYC, Intel Xeon).", "r²SCAN relaxation, 128 runs (167 atoms): 131 to 953 s each on 16 vCPUs (AMD EPYC, Intel Xeon).", "HSE06 single point, 4 runs (167 atoms): 482 to 805 s each on 16 vCPUs (AMD EPYC, Intel Xeon)."]}